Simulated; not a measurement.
{"formula": "CdCl2", "space_group": "R-3m", "property": "the optical frequencies, with the atoms that move in each", "method": {"name": "lattice dynamics at Γ, starting from the crystal as relaxed in SCAN", "program": "VASP 6.6.1", "run_in": "SCAN", "as_run": ["VASP calculated the vibrations at Γ from displacements in SCAN, for the relaxed crystal."], "in_general": "The harmonic frequencies at the zone centre of the primitive cell are calculated in the ground state's own method and magnetic order, for a metal or an insulator. They leave out the longitudinal shift, anharmonicity and the rest of the zone, so they can't show that a crystal is stable. Against 15 or more crystals' measurements, r²SCAN's and HSE06's highest frequency was typically 2 or 3% off, more if soft. Our DFT code gives the force constants, or VASP the forces on displaced atoms, from which our own scripts take them. The scripts impose the crystal's symmetry and the acoustic sum rule, and find the modes."}, "notes": ["VASP calculated the vibrations at Γ from displacements in SCAN, for the relaxed crystal."], "structure": {"cell": {"a": 3.846, "c": 18.118}, "sites": [["Cd", "3a", 0, 0, 0], ["Cl", "6c", 0, 0, 0.2545]], "relaxed_in": "SCAN", "starting_structure": "a measured one from the Crystallography Open Database"}, "values": {"lowest_optical_vibration_at_Γ_in_cm⁻¹": 132, "highest_vibration_at_Γ_without_the_longitudinal_shift_in_cm⁻¹": 226}, "notes_on_the_results": {"notes": ["Optical vibrations at Γ in cm⁻¹, each with the element that has the largest share of its kinetic energy: 132 (×2, 100% Cl), 155 (×2, 61% Cl), 210 (61% Cl), 226 (100% Cl). In a polar crystal these are the transverse frequencies.", "Each element's frequency in cm⁻¹, if one of its atoms moved in every primitive cell, all in step, with the other atoms held, as a root mean square over sites and directions: Cd 109 and Cl 154. That leaves out the forces between an atom and its own copies, the nearest 3.8 Å away, so an atom that moved alone could be far faster. The root mean square of all the frequencies at Γ, with the three acoustic ones as zero, is 141 cm⁻¹."]}, "run_times": {"this_calculation": ["VASP, SCAN forces in one displaced cell for Γ phonons, 4 runs (3 atoms, 108 k-points): 26 to 31 s each on 16 vCPUs, summing to 2.0 min."]}}